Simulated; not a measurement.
{"formula": "BaSrZnWO6", "space_group": "F-43m", "property": "lattice thermal conductivity", "of": {"temperature_K": 300}, "method": {"name": "harmonic phonons by finite displacements in r²SCAN", "program": "Our DFT code for the forces and phonopy 4.13 for the interpolation, with our own scripts for the force constants and sums", "known_error": "In our tests of r²SCAN, 11 of 136 crystals with a measured structure had an imaginary mode, and in 7 crystals whose lowest mode was at 20i to 73i cm⁻¹, VASP's lay within 9 cm⁻¹ of it."}, "notes": ["The values leave out spin–orbit coupling.", "The remaining notes are on the crystal's structure and ground state.", "In a wide-gap oxide of Ti, V, Nb, Ta, Mo or W, the gap in r²SCAN is typically 0 to 15% below the measured edge of absorption, by our tests."], "caution": "Some of these results are doubtful; see the notes after them.", "values": {"conductivity_W_per_m_K": null}, "structure": {"cell": {"a": 8.039}, "sites": [["Ba", "4a", 0, 0, 0], ["Sr", "4b", 0.5, 0.5, 0.5], ["Zn", "4c", 0.25, 0.25, 0.25], ["W", "4d", 0.75, 0.75, 0.75], ["O", "24g", 0.5111, 0.25, 0.25]], "relaxed_in": "r²SCAN", "starting_structure": "a calculated one from the Materials Project"}, "ground_state": {"method": "r²SCAN", "program": "our DFT code", "energy_above_hull_meV_per_atom": 13, "magnetic_order": "none"}, "notes_on_the_results": {"notes": ["No conductivity was calculated, since the Boltzmann equation needs every phonon to be real.", "There are imaginary modes at 2 of the 6 wavevectors that were calculated. The lowest calculated mode is 67i cm⁻¹ at Γ. It has 100% of its kinetic energy on O. O moves furthest. So the crystal would distort at 0 K, unless zero-point motion prevents it. Heat can make such a structure stable, which harmonic phonons can't show."]}, "run_times": {"this_property": ["Our DFT code, r²SCAN single point, 7 runs (10 atoms, 128 k-points): 9 to 20 s each on 4 vCPUs (AMD EPYC), summing to 1.9 min.", "Our DFT code, r²SCAN single point, 31 runs: from 9 s (20 atoms, 64 k-points) to 27 s (40 atoms, 32 k-points) on 16 vCPUs (AMD EPYC), summing to 8.9 min.", "Our DFT code, r²SCAN DFPT permittivity and Born charges with their ground state (10 atoms, 4×4×4 k-mesh, further k-points of its own for the field's response): 14 s on 4 vCPUs (AMD EPYC).", "phonopy, phonon spectrum and thermal properties from given force constants (10 atoms): 3 s on 4 vCPUs (AMD EPYC).", "phonopy, phonon density of states from given force constants (10 atoms): 3 s on 4 vCPUs (AMD EPYC).", "Together these used 2.5 vCPU-hours."]}}